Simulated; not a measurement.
{"material": "amorphous Si₀.₈Zr₀.₂O₂ on monolayer WSe₂", "family": "amorphous insulators on monolayer channels", "design": {"channel": "WSe2", "host": "Si", "guest": "Zr", "share": 0.2, "nitrogen": 0}, "what": "one periodic stack of amorphous Si₀.₈Zr₀.₂O₂ and monolayer WSe₂, with two interfaces", "formula": "W12Zr9H8O94Se24Si36", "method": "A stack is periodic, with one perfect trigonal prismatic sheet of 12 formula units between the two faces of a film of the insulator. The film was melted and quenched alone by the learned potential PET-MAD, with every mass set to 25 u, and four hydrogens on each face, which extra anions balance (two H₂O in an oxide). Restraints kept it within 21 Å, the anions apart, and each hydrogen on an anion near its face. That potential, with D3's dispersion, laid the sheet on the film and set the stack's height. Then r²SCAN+rVV10 relaxed its atoms for up to about eight steps at Γ, and r²SCAN at one other k-point lined up the sheet and the film's middle by the potentials at their atoms. The insulator's edges are medians over 6 cells of the glass alone, which PET-MAD quenched and r²SCAN relaxed. They are from PBE0 with 1/ε∞ of exact exchange, in one snapshot of PET-MAD's zero-point and 300 K vibrations. The sheet is cut from the 2H crystal, as r²SCAN+rVV10 relaxes that. Its edges are the free sheet's in HSE06, each moved as spin–orbit coupling moves r²SCAN's. The code is our DFT code, but for the crystal, the spin–orbit shifts and the glass's ε∞, which are VASP's.", "check_against_measurements": {"summary": "This method failed its check, against 20 barriers for holes by photoemission on MoS₂ and WS₂ of one or more layers. A change of insulator was 1.31 eV off (root mean square), where 0.5 was allowed and predicting no change gives 1.28. The values were 1.0 eV off, and the worst, one each of TiO₂ and ZnO, 2.5 eV. Three changes of channel on silica were 0.95 eV off, against 0.57. Six conduction edges by internal photoemission were from 0.4 eV too low to 1.4 eV too high. These figures are from before hydrogen was tethered to the anions in the melt. The channel's gap, which the barrier for electrons subtracts, is unchecked, as are the density, the permittivity and the bonds.", "properties": {}}, "caveats": ["The barriers rest on the dipoles of the film's faces, which the potential and the assumed amount of hydrogen set, and the standard errors leave that out. The potential feels no long-range field, and nothing keeps a film unpolarised. So a stack's barriers are for the film's middle, between faces whose own can differ by 2 eV. An insulator that is grown on a sheet may meet it quite differently, and its screening of the sheet's gap isn't included.", "A stack has a gap if r²SCAN gives it over 0.3 eV at its one k-point. The others are averaged in, and the mean is unsound if they are the majority.", "By our own rule, a cell is partly crystallised if its cations' strongest Bragg peak is over half a perfect crystal's. Glassy ones have 0.15 to 0.4 of it, and some lie between.", "The hybrid's gaps of these glasses can miss those of real films by about 2 eV either way. Silica's is 9.9 eV against a measured 8.9 (Afanas'ev and Stesmans, 2000).", "The quick quench leaves defects in some films, such as molecules of water, or silicon with under four anions."], "against_photoemission": "This very pair wasn't compared. In the check's SiO₂ on multilayer WSe₂, the insulator's conduction edge over the channel's valence edge is 0.41 eV below one group's measured value. This design may miss by another amount.", "this_stack": {"electron_barrier_ev": 1.384, "hole_barrier_ev": 5.834, "r2scan_gap_at_one_k_point_ev": 1.613}, "mean_of_all_stacks": {"electron_barrier_ev": 2.166, "hole_barrier_ev": 5.052, "percent_with_a_gap": 100.0}, "partly_crystallised": false, "strongest_bragg_peak_of_the_cations": 0.263, "closest_pair_across_without_hydrogen": {"atoms": "Se–O", "angstrom": 3.04}, "hydrogens_on_no_anion": 0, "oxygens_with_two_or_more_hydrogens": 0, "silicons_with_under_four_anions": 0, "quench_ps": 14.1, "structure_from_learned_potential": {"lattice_angstrom": [[11.424, 0.0, 0.0], [-5.712, 9.894, 0.0], [0.0, 0.0, 27.499]], "sites_fractional": [["W", 0.1767, 0.6536, 0.0734], ["Se", 0.8425, 0.3209, 0.0126], ["Se", 0.8431, 0.3219, 0.134], ["W", 0.344, 0.9891, 0.0739], ["Se", 0.0106, 0.655, 0.0129], ["Se", 0.0112, 0.6543, 0.1328], ["W", 0.1766, 0.1553, 0.0736], ["Se", 0.8452, 0.8227, 0.0127], ["Se", 0.8429, 0.8218, 0.133], ["W", 0.3431, 0.4878, 0.0735], ["Se", 0.0106, 0.1551, 0.0126], ["Se", 0.0096, 0.1552, 0.134], ["W", 0.5104, 0.8213, 0.0735], ["Se", 0.1759, 0.4872, 0.0131], ["Se", 0.1758, 0.4867, 0.1335], ["W", 0.5096, 0.321, 0.0733], ["Se", 0.1777, 0.9887, 0.0132], ["Se", 0.1765, 0.9884, 0.1341], ["W", 0.6775, 0.6554, 0.0724], ["Se", 0.3432, 0.3213, 0.0129], ["Se", 0.3437, 0.3224, 0.1342], ["W", 0.8436, 0.9892, 0.073], ["Se", 0.5091, 0.6546, 0.0127], ["Se", 0.5118, 0.6548, 0.133], ["W", 0.6765, 0.155, 0.0735], ["Se", 0.3429, 0.8211, 0.0139], ["Se", 0.3435, 0.8209, 0.1339], ["W", 0.8429, 0.4874, 0.0731], ["Se", 0.5098, 0.1543, 0.013], ["Se", 0.5107, 0.1558, 0.1344], ["W", 0.0107, 0.8222, 0.0734], ["Se", 0.6764, 0.4873, 0.0124], ["Se", 0.6764, 0.489, 0.1332], ["W", 0.0086, 0.3203, 0.0732], ["Se", 0.6759, 0.988, 0.0127], ["Se", 0.6767, 0.9883, 0.1339], ["Si", 0.5115, 0.0614, 0.4347], ["Si", 0.3954, 0.4498, 0.762], ["Zr", 0.3412, 0.2634, 0.5734], ["O", 0.6387, 0.0811, 0.4029], ["O", 0.5942, 0.7497, 0.291], ["O", 0.5086, 0.4067, 0.7727], ["O", 0.7582, 0.3442, 0.7144], ["O", 0.809, 0.8057, 0.3444], ["O", 0.3307, 0.461, 0.8135], ["Si", 0.2171, 0.7608, 0.3122], ["Si", 0.6299, 0.5094, 0.4355], ["O", 0.763, 0.3481, 0.5365], ["O", 0.102, 0.8487, 0.669], ["O", 0.9346, 0.2255, 0.2725], ["Si", 0.4921, 0.0913, 0.6102], ["Zr", 0.9799, 0.064, 0.5753], ["O", 0.1821, 0.0767, 0.614], ["O", 0.685, 0.6868, 0.6304], ["O", 0.1481, 0.2071, 0.4396], ["O", 0.3122, 0.1768, 0.3419], ["O", 0.8884, 0.1173, 0.4189], ["O", 0.1748, 0.8659, 0.5745], ["O", 0.3564, 0.9932, 0.6422], ["O", 0.7222, 0.1024, 0.5159], ["Si", 0.2039, 0.9528, 0.6282], ["Si", 0.4876, 0.9475, 0.7614], ["O", 0.5658, 0.1777, 0.4769], ["O", 0.8529, 0.2581, 0.3525], ["Zr", 0.1331, 0.656, 0.565], ["O", 0.8718, 0.2793, 0.8603], ["Si", 0.0789, 0.7018, 0.6858], ["O", 0.9185, 0.0377, 0.6498], ["O", 0.4627, 0.4363, 0.6092], ["O", 0.7793, 0.8803, 0.7216], ["Si", 0.801, 0.1868, 0.4059], ["O", 0.9213, 0.5893, 0.678], ["O", 0.4221, 0.9015, 0.9081], ["O", 0.2652, 0.3264, 0.7343], ["Si", 0.0338, 0.8697, 0.4318], ["Si", 0.1166, 0.5786, 0.7771], ["O", 0.3583, 0.6021, 0.2164], ["O", 0.706, 0.5258, 0.5711], ["O", 0.1604, 0.9861, 0.4021], ["Si", 0.4112, 0.7825, 0.4842], ["O", 0.2332, 0.6328, 0.8183], ["O", 0.5161, 0.7937, 0.6525], ["O", 0.6111, 0.1949, 0.6452], ["Si", 0.7751, 0.4921, 0.7031], ["Si", 0.6382, 0.9697, 0.5493], ["O", 0.9806, 0.9047, 0.5513], ["O", 0.4565, 0.1803, 0.5753], ["O", 0.4851, 0.6934, 0.8512], ["O", 0.1613, 0.4963, 0.7392], ["O", 0.4966, 0.3652, 0.4209], ["Zr", 0.0308, 0.4423, 0.3158], ["O", 0.2784, 0.9118, 0.3371], ["O", 0.6362, 0.5636, 0.8441], ["O", 0.9691, 0.128, 0.5107], ["Si", 0.9632, 0.6416, 0.2643], ["Si", 0.6564, 0.483, 0.7994], ["Si", 0.1141, 0.3685, 0.6083], ["O", 0.6725, 0.1583, 0.277], ["O", 0.1539, 0.266, 0.5834], ["O", 0.5359, 0.0843, 0.7299], ["Si", 0.6234, 0.5276, 0.6182], ["O", 0.7652, 0.0035, 0.3227], ["O", 0.8556, 0.0527, 0.8047], ["O", 0.968, 0.5031, 0.2586], ["O", 0.6038, 0.8081, 0.3852], ["O", 0.4373, 0.5824, 0.7284], ["O", 0.8835, 0.6707, 0.2207], ["O", 0.7115, 0.3913, 0.8267], ["O", 0.9538, 0.9451, 0.4493], ["Zr", 0.4801, 0.3709, 0.3349], ["O", 0.3963, 0.6748, 0.4439], ["O", 0.0105, 0.2381, 0.7157], ["Si", 0.8328, 0.6828, 0.3585], ["O", 0.5128, 0.1498, 0.8851], ["O", 0.6569, 0.4675, 0.6664], ["O", 0.7509, 0.9556, 0.5818], ["O", 0.4465, 0.4465, 0.2783], ["O", 0.9567, 0.271, 0.6256], ["Si", 0.6333, 0.7024, 0.8541], ["Si", 0.9919, 0.1027, 0.4545], ["O", 0.0909, 0.8311, 0.4806], ["O", 0.8208, 0.2929, 0.449], ["Zr", 0.3205, 0.2162, 0.4541], ["O", 0.2273, 0.0788, 0.5144], ["O", 0.6121, 0.9224, 0.7704], ["O", 0.1294, 0.4846, 0.5739], ["O", 0.7276, 0.7956, 0.8111], ["Si", 0.688, 0.8411, 0.3338], ["O", 0.5359, 0.9946, 0.5827], ["Zr", 0.3964, 0.5931, 0.2878], ["O", 0.4233, 0.9136, 0.4568], ["Si", 0.1589, 0.3662, 0.7135], ["O", 0.1122, 0.6284, 0.3449], ["O", 0.192, 0.4453, 0.3053], ["O", 0.9467, 0.7357, 0.401], ["O", 0.7565, 0.2103, 0.7865], ["O", 0.8742, 0.6279, 0.3123], ["O", 0.1775, 0.6735, 0.6489], ["O", 0.7004, 0.5491, 0.381], ["O", 0.3377, 0.7398, 0.2959], ["O", 0.2789, 0.7218, 0.5187], ["O", 0.2057, 0.4326, 0.6585], ["O", 0.6003, 0.3144, 0.3141], ["Si", 0.2875, 0.0378, 0.3646], ["O", 0.3815, 0.3397, 0.5083], ["Si", 0.7205, 0.2344, 0.496], ["Si", 0.7886, 0.1319, 0.8308], ["O", 0.7326, 0.5101, 0.4766], ["O", 0.5887, 0.6215, 0.4478], ["Si", 0.5071, 0.0127, 0.867], ["O", 0.1183, 0.7656, 0.2686], ["O", 0.4071, 0.0952, 0.4072], ["O", 0.9519, 0.5976, 0.5396], ["O", 0.4389, 0.5475, 0.3663], ["O", 0.6597, 0.0308, 0.8637], ["O", 0.7629, 0.5564, 0.7548], ["O", 0.2557, 0.5285, 0.8972], ["Si", 0.9087, 0.1641, 0.6711], ["Zr", 0.7121, 0.8564, 0.6529], ["O", 0.4353, 0.9655, 0.8138], ["O", 0.3754, 0.8153, 0.7327], ["Si", 0.3264, 0.5788, 0.8445], ["Si", 0.7856, 0.1448, 0.3017], ["Si", 0.83, 0.3538, 0.8169], ["O", 0.5472, 0.8353, 0.5175], ["O", 0.7561, 0.1128, 0.6878], ["Si", 0.6655, 0.1868, 0.6981], ["Si", 0.7481, 0.9136, 0.7747], ["O", 0.1114, 0.6917, 0.743], ["Si", 0.1193, 0.9236, 0.5283], ["Si", 0.7904, 0.5016, 0.53], ["O", 0.6936, 0.7536, 0.908], ["Zr", 0.3575, 0.6761, 0.6881], ["O", 0.9663, 0.4825, 0.7975], ["Si", 0.5031, 0.6595, 0.4087], ["H", 0.3341, 0.6712, 0.2132], ["H", 0.6312, 0.2538, 0.2975], ["H", 0.9976, 0.1936, 0.2771], ["H", 0.7982, 0.6592, 0.2315], ["H", 0.4083, 0.8121, 0.9036], ["H", 0.291, 0.4883, 0.9192], ["H", 0.6888, 0.8299, 0.9204], ["H", 0.5675, 0.2324, 0.8673]]}, "structure_after_r2scan": {"lattice_angstrom": [[11.424, 0.0, 0.0], [-5.712, 9.894, 0.0], [0.0, 0.0, 27.499]], "sites_fractional": [["W", 0.2004, 0.6234, 0.0641], ["Se", 0.8673, 0.2911, 0.003], ["Se", 0.8677, 0.2911, 0.1248], ["W", 0.3682, 0.9591, 0.0637], ["Se", 0.0349, 0.6243, 0.003], ["Se", 0.0352, 0.6245, 0.1248], ["W", 0.201, 0.1242, 0.0639], ["Se", 0.8692, 0.7911, 0.003], ["Se", 0.868, 0.7925, 0.124], ["W", 0.3686, 0.4575, 0.0645], ["Se", 0.0347, 0.1244, 0.0028], ["Se", 0.0339, 0.1241, 0.1245], ["W", 0.5354, 0.7901, 0.0644], ["Se", 0.2021, 0.4572, 0.0041], ["Se", 0.2001, 0.4562, 0.1248], ["W", 0.5347, 0.291, 0.064], ["Se", 0.2014, 0.9581, 0.003], ["Se", 0.2012, 0.9578, 0.1248], ["W", 0.7016, 0.6245, 0.0636], ["Se", 0.3679, 0.291, 0.0033], ["Se", 0.3679, 0.2905, 0.125], ["W", 0.868, 0.9581, 0.0634], ["Se", 0.534, 0.6234, 0.0032], ["Se", 0.5358, 0.6239, 0.125], ["W", 0.7006, 0.1248, 0.064], ["Se", 0.3686, 0.7902, 0.0042], ["Se", 0.368, 0.7921, 0.1241], ["W", 0.8684, 0.4581, 0.064], ["Se", 0.5349, 0.1251, 0.003], ["Se", 0.5345, 0.1248, 0.1249], ["W", 0.0353, 0.7911, 0.0639], ["Se", 0.7015, 0.4575, 0.0031], ["Se", 0.7014, 0.4581, 0.1246], ["W", 0.0334, 0.2901, 0.0637], ["Se", 0.7003, 0.9577, 0.0033], ["Se", 0.7018, 0.9581, 0.1247], ["Si", 0.5111, 0.0675, 0.4372], ["Si", 0.395, 0.4673, 0.7644], ["Zr", 0.3358, 0.2718, 0.5741], ["O", 0.6394, 0.0863, 0.4067], ["O", 0.5971, 0.7565, 0.2941], ["O", 0.51, 0.4272, 0.7751], ["O", 0.7558, 0.3586, 0.7163], ["O", 0.8078, 0.8144, 0.3499], ["O", 0.3299, 0.4774, 0.8153], ["Si", 0.2169, 0.7658, 0.3155], ["Si", 0.6307, 0.5182, 0.4379], ["O", 0.7611, 0.3545, 0.5394], ["O", 0.1038, 0.8607, 0.6726], ["O", 0.9306, 0.2365, 0.2784], ["Si", 0.4922, 0.1051, 0.6111], ["Zr", 0.9761, 0.0694, 0.5785], ["O", 0.1778, 0.0845, 0.6163], ["O", 0.6769, 0.6947, 0.6314], ["O", 0.1459, 0.2141, 0.4412], ["O", 0.3047, 0.187, 0.35], ["O", 0.8862, 0.1233, 0.4226], ["O", 0.1723, 0.8741, 0.5776], ["O", 0.3572, 0.0073, 0.6435], ["O", 0.7238, 0.111, 0.518], ["Si", 0.203, 0.9628, 0.6308], ["Si", 0.468, 0.9613, 0.7593], ["O", 0.5643, 0.183, 0.4798], ["O", 0.852, 0.265, 0.356], ["Zr", 0.1289, 0.6637, 0.5675], ["O", 0.8493, 0.274, 0.8642], ["Si", 0.0718, 0.7101, 0.6886], ["O", 0.9107, 0.044, 0.6528], ["O", 0.4554, 0.4431, 0.6113], ["O", 0.763, 0.8901, 0.7238], ["Si", 0.8007, 0.1941, 0.409], ["O", 0.9127, 0.6043, 0.6796], ["O", 0.372, 0.8976, 0.8998], ["O", 0.2669, 0.3414, 0.7364], ["Si", 0.0342, 0.8756, 0.435], ["Si", 0.1115, 0.5849, 0.7805], ["O", 0.3679, 0.616, 0.2156], ["O", 0.6997, 0.527, 0.5756], ["O", 0.1682, 0.9958, 0.4097], ["Si", 0.4084, 0.7888, 0.4865], ["O", 0.2346, 0.6457, 0.819], ["O", 0.5059, 0.8014, 0.6523], ["O", 0.614, 0.2099, 0.6451], ["Si", 0.7695, 0.506, 0.7066], ["Si", 0.636, 0.9788, 0.5511], ["O", 0.9765, 0.91, 0.5551], ["O", 0.4545, 0.1922, 0.576], ["O", 0.4675, 0.6831, 0.8683], ["O", 0.1545, 0.504, 0.7409], ["O", 0.4972, 0.3735, 0.4245], ["Zr", 0.0358, 0.447, 0.3194], ["O", 0.2701, 0.9181, 0.3397], ["O", 0.6356, 0.5729, 0.8503], ["O", 0.9702, 0.1334, 0.5136], ["Si", 0.9652, 0.6449, 0.2655], ["Si", 0.6553, 0.4975, 0.8038], ["Si", 0.1083, 0.376, 0.611], ["O", 0.6603, 0.1588, 0.2852], ["O", 0.1477, 0.2729, 0.5865], ["O", 0.528, 0.1012, 0.7287], ["Si", 0.6157, 0.5343, 0.6213], ["O", 0.7642, 0.0104, 0.3265], ["O", 0.8203, 0.0385, 0.8112], ["O", 0.9668, 0.5043, 0.264], ["O", 0.5997, 0.8154, 0.3882], ["O", 0.4314, 0.598, 0.7299], ["O", 0.8969, 0.6681, 0.2175], ["O", 0.7071, 0.4, 0.8284], ["O", 0.9535, 0.951, 0.452], ["Zr", 0.4751, 0.3812, 0.3382], ["O", 0.3937, 0.679, 0.4472], ["O", 0.0096, 0.2446, 0.7182], ["Si", 0.835, 0.6919, 0.3601], ["O", 0.478, 0.1586, 0.8822], ["O", 0.6476, 0.4795, 0.6713], ["O", 0.7467, 0.9642, 0.5844], ["O", 0.4477, 0.455, 0.2806], ["O", 0.9516, 0.2796, 0.6291], ["Si", 0.6197, 0.7066, 0.8586], ["Si", 0.9912, 0.1086, 0.4571], ["O", 0.0848, 0.8332, 0.4847], ["O", 0.8205, 0.3018, 0.4517], ["Zr", 0.3174, 0.2205, 0.454], ["O", 0.2224, 0.0843, 0.5165], ["O", 0.5876, 0.9293, 0.7689], ["O", 0.123, 0.4914, 0.5762], ["O", 0.6716, 0.7736, 0.8058], ["Si", 0.6869, 0.8485, 0.3374], ["O", 0.5348, 0.0069, 0.5838], ["Zr", 0.3993, 0.605, 0.2856], ["O", 0.4195, 0.9197, 0.4592], ["Si", 0.1566, 0.3757, 0.7161], ["O", 0.1123, 0.634, 0.3485], ["O", 0.1997, 0.4578, 0.3059], ["O", 0.953, 0.746, 0.4017], ["O", 0.7485, 0.2162, 0.7878], ["O", 0.8744, 0.6429, 0.312], ["O", 0.1659, 0.6777, 0.6508], ["O", 0.7053, 0.5583, 0.3843], ["O", 0.3427, 0.7499, 0.3017], ["O", 0.2774, 0.7297, 0.5221], ["O", 0.2009, 0.4415, 0.6607], ["O", 0.5905, 0.3147, 0.3215], ["Si", 0.2869, 0.0457, 0.3678], ["O", 0.373, 0.3439, 0.5092], ["Si", 0.7196, 0.2421, 0.4984], ["Si", 0.7606, 0.1285, 0.8345], ["O", 0.7304, 0.518, 0.4803], ["O", 0.5905, 0.6311, 0.4505], ["Si", 0.4712, 0.0201, 0.8648], ["O", 0.1211, 0.767, 0.2707], ["O", 0.4115, 0.1043, 0.4084], ["O", 0.9463, 0.6055, 0.5439], ["O", 0.4398, 0.5524, 0.37], ["O", 0.6223, 0.0349, 0.8635], ["O", 0.7632, 0.571, 0.7589], ["O", 0.2098, 0.5069, 0.8946], ["Si", 0.904, 0.1717, 0.6745], ["Zr", 0.7015, 0.8631, 0.6547], ["O", 0.4098, 0.9808, 0.8097], ["O", 0.358, 0.8311, 0.7287], ["Si", 0.3125, 0.5811, 0.8508], ["Si", 0.7808, 0.1507, 0.306], ["Si", 0.8223, 0.3572, 0.8202], ["O", 0.5451, 0.8435, 0.5198], ["O", 0.7526, 0.1259, 0.691], ["Si", 0.6631, 0.2018, 0.6993], ["Si", 0.7165, 0.91, 0.7765], ["O", 0.0987, 0.6931, 0.7457], ["Si", 0.1151, 0.93, 0.5313], ["Si", 0.7852, 0.507, 0.5339], ["O", 0.7199, 0.8028, 0.9001], ["Zr", 0.3483, 0.6857, 0.6893], ["O", 0.9638, 0.4836, 0.8024], ["Si", 0.5019, 0.6661, 0.4114], ["H", 0.3439, 0.6828, 0.2064], ["H", 0.6215, 0.2536, 0.3046], ["H", 0.97, 0.2003, 0.2564], ["H", 0.8092, 0.6584, 0.2226], ["H", 0.4074, 0.8553, 0.9207], ["H", 0.2312, 0.4886, 0.927], ["H", 0.6831, 0.8144, 0.9301], ["H", 0.5463, 0.2428, 0.8683]]}, "definitions": "The barrier for holes is the channel's valence edge less the insulator's, and that for electrons is the insulator's conduction edge less the channel's. By our own rule, the glass's valence edge passes over one filled level for every 20 anions, which in oxides usually puts it 0.2 to 0.7 eV under the highest, and with nitrogen can put it further. Its conduction edge passes over up to as many empty levels that are spread over fewer than ten atoms.", "run_times": ["r²SCAN and HSE06 on the channel in our DFT code, 2 runs (3 to 12 atoms): 24 to 45 s each on 16 vCPUs (AMD EPYC, Intel Xeon).", "melt, quench and vibrations of the glass with PET-MAD, 6 runs (105 atoms): 2,096 to 2,919 s each on 4 vCPUs (AMD EPYC).", "r²SCAN relaxation of the glass in our DFT code, 6 runs (105 atoms): 147 to 298 s each on 16 vCPUs (AMD EPYC, Intel Xeon).", "levels of the glass in our DFT code, once with HSE06 and twice with dielectric-dependent PBE0, 6 runs (105 atoms): 172 to 448 s each on 16 vCPUs (AMD EPYC, Intel Xeon).", "melt and quench of the film with PET-MAD, 16 runs (147 atoms): 1,331 to 2,833 s each on 4 vCPUs (AMD EPYC, Intel Xeon).", "relaxation of the sheet on the film with PET-MAD and D3, 16 runs (183 atoms): 484 to 774 s each on 4 vCPUs (AMD EPYC).", "r²SCAN+rVV10 relaxation of the stack in our DFT code, 16 runs (183 atoms): 76 to 252 s each on 16 vCPUs (AMD EPYC, Intel Xeon)."]}